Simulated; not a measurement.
{"formula": "Pt2Sn3", "space_group": "P6_3/mmc", "property": "orbital make-up of the electronic states", "method": {"name": "r²SCAN, with Löwdin's projections of the states", "program": "our DFT code", "known_error": "In our tests on 61 crystals, our DFT code and VASP agreed within 0.05 eV on a centre and 1 point on a share nine times in ten, but another choice of orbitals often changes a share by 10 to 60% of itself, and typically moves a centre by 0.1 eV, or by 0.3 for an early metal's d and 0.7 for a metal's p."}, "notes": ["Our DFT code projects the states on free atoms' orbitals, made orthogonal by Löwdin's method, and our own script averages over energy, so counts and shares are approximate.", "A shell's centre is the mean energy of the middle 80% of its filled states, over all its element's atoms, and its marks are the means around their 10% and 90% points. Its count includes its share of the bonds, so a formally empty shell has one too.", "Energies are from the Fermi level, and states are counted down to −12 eV, or −17 for Sn 5s and Sn 5p. A shell may have gaps between its marks, so its centre is a mean and needn't be a level. Weight in a distant band can pull a mark far out, and the centre too.", "Densities of states are of both spins, and are converged to about 5%, except beside narrow peaks and in dips. Those at the Fermi level are averaged over about 0.1 eV, so beside a steep edge they take in its tail.", "The rest of the states lies in shells that aren't named, such as most elements' outer s, or in no orbital, as between the atoms. Most metals' empty p shells aren't projected on, so their neighbours' counts and shares take in part of that weight.", "These states are calculated without spin–orbit coupling, which would split Pt 5d and Sn 5p."], "values": {"filled_shells": {"Pt 5d": {"electrons_per_atom": 9.0, "centre_eV": -3.92, "lower_mark_eV": -5.7, "upper_mark_eV": -2.2}, "Sn 5s": {"electrons_per_atom": 1.5, "centre_eV": -7.66, "lower_mark_eV": -10.4, "upper_mark_eV": -1.9}, "Sn 5p": {"electrons_per_atom": 2.5, "centre_eV": -3.98, "lower_mark_eV": -8.2, "upper_mark_eV": -0.9}}, "states_at_the_fermi_level_per_eV_per_atom": 0.3, "mean_states_per_eV_per_atom_in_ranges_from_the_fermi_level": {"−1.5 to 0 eV": 0.37, "−0.3 to 0 eV": 0.29, "0 to 0.3 eV": 0.32, "0 to 1.5 eV": 0.34}, "shares_at_the_fermi_level_percent": {"Sn 5p": 50, "Pt 5d": 26, "Sn 5s": 16, "the rest": 8}, "states_at_the_fermi_level_per_eV_per_atom_of_its_element": {"Pt 5d": 0.19, "Sn 5s": 0.082, "Sn 5p": 0.25}}, "structure": {"cell": {"a": 4.368, "c": 13.068}, "sites": [["Pt", "4f", "1/3", "2/3", 0.1428], ["Sn", "2b", 0, 0, 0.25], ["Sn", "4f", "1/3", "2/3", 0.5714]], "relaxed_in": "r²SCAN", "starting_structure": "a measured one from the Crystallography Open Database"}, "ground_state": {"method": "r²SCAN", "program": "our DFT code", "energy_above_hull_meV_per_atom": 0, "magnetic_order": "none"}, "notes_on_the_results": {"notes": ["Within 1.5 eV of the Fermi level the density of states, per eV and atom and averaged over about 0.1 eV, is highest (0.56) at the lower end of that range. Within 1.5 eV of the Fermi level it is lowest (0.29) at −0.15 eV."]}, "run_times": {"this_property": ["Our DFT code, r²SCAN single point with density of states (10 atoms, 243 k-points, 1,445-point k-mesh for the density of states): 8 s on 16 vCPUs (AMD EPYC)."]}}